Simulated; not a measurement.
{"formula": "Na3Mn(BO3)(PO4)", "space_group": "P2_1/m", "property": "orbital make-up of the electronic states", "method": {"name": "r²SCAN+U (U = 1.7 eV on Mn), with Löwdin's projections of the states", "program": "our DFT code", "known_error": "In our tests on eleven compounds of Cr to Ni, VASP's U, which acts on other orbitals than our DFT code's, gave the d states 1 to 9 points more of the valence edge, in one made the lowest empty state another band's, and moved the d states' centre up by up to 0.4 eV and the anion's p down by up to 0.6 in the five where those were compared, while another choice of orbitals often changes a share by 10 to 60% of itself."}, "notes": ["Our DFT code projects the states on free atoms' orbitals, made orthogonal by Löwdin's method, and our own script averages over energy, so counts and shares are approximate.", "A shell's centre is the mean energy of the middle 80% of its filled states, over all its element's atoms, and its marks are the means around their 10% and 90% points. Its count includes its share of the bonds, so a formally empty shell has one too.", "What a shell has below the lowest energy that is counted, as in the 2s bands of N, O and F, is left out, so its count can be short.", "Energies are from the valence-band top, and states are counted down to −12 eV. A shell may have gaps between its marks, so its centre is a mean and needn't be a level. Weight in a distant band can pull a mark far out, and the centre too.", "The U lowers the filled states of the shell that it acts on and raises the empty ones, so these figures depend on its size.", "The shares of the highest filled and the lowest empty state are means over any states that are degenerate with them. Those within 0.3 eV can differ, since a flatter band nearby can outweigh that state.", "The rest of the states lies in shells that aren't named, such as most elements' outer s, or in no orbital, as between the atoms. Most metals' empty p shells aren't projected on, so their neighbours' counts and shares take in part of that weight.", "The remaining notes are on the crystal's structure and ground state.", "In our tests on oxides, the gap in r²SCAN with a U missed measured ones by 0.5 eV on average, and was about as often too wide as too narrow.", "r²SCAN+U can choose the wrong magnetic order, or give one to a crystal that really has none."], "caution": "The crystal's structure or ground state is in some doubt; see the notes after the results.", "structure": {"cell": {"a": 5.111, "b": 6.934, "c": 8.669, "beta": 91.79}, "sites": [["Na", "2e", 0.23, 0.25, 0.078], ["Na", "4f", 0.2562, 0.508, 0.738], ["Mn", "2e", 0.7814, 0.25, 0.6623], ["B", "2e", 0.7238, 0.25, 0.9325], ["P", "2e", 0.2789, 0.25, 0.4172], ["O", "2e", 0.1255, 0.25, 0.5675], ["O", "2e", 0.5223, 0.25, 0.8194], ["O", "2e", 0.5767, 0.25, 0.4646], ["O", "2e", 0.6945, 0.25, 0.0842], ["O", "2e", 0.9642, 0.25, 0.8598], ["O", "4f", 0.2164, 0.0715, 0.319]], "relaxed_in": "r²SCAN+U (U = 1.7 eV on Mn)", "starting_structure": "a calculated one from the Materials Project"}, "values": {"filled_shells": {"Mn 3d": {"electrons_per_atom": 4.9, "centre_eV": -3.21, "lower_mark_eV": -5.9, "upper_mark_eV": -0.7}, "B 2p": {"electrons_per_atom": 1.1, "centre_eV": -4.25, "lower_mark_eV": -5.5, "upper_mark_eV": -2.5}, "P 3p": {"electrons_per_atom": 1.1, "centre_eV": -5.63, "lower_mark_eV": -6.7, "upper_mark_eV": -3.1}, "O 2p": {"electrons_per_atom": 5.1, "centre_eV": -3.12, "lower_mark_eV": -6.3, "upper_mark_eV": -1.0}}, "shares_within_0.3_eV_of_the_valence_band_top_percent": {"O 2p": 54, "Mn 3d": 40, "P 3p": 1, "the rest": 5}, "shares_within_0.3_eV_of_the_conduction_band_bottom_percent": {"Mn 3d": 49, "O 2p": 44, "P 3p": 1, "the rest": 6}, "shares_of_the_highest_filled_state_percent": {"O 2p": 56, "Mn 3d": 39, "the rest": 5}, "shares_of_the_lowest_empty_state_percent": {"Mn 3d": 50, "O 2p": 42, "the rest": 7}}, "ground_state": {"method": "r²SCAN+U", "program": "our DFT code", "energy_above_hull_meV_per_atom": 11, "magnetic_order": "antiferromagnetic"}, "notes_on_the_results": {"notes": ["The remaining notes are on the crystal's structure and ground state.", "The electrons with a U may settle in several states, and this is the lowest that a search found in this cell."]}, "run_times": {"this_property": ["Our DFT code, r²SCAN+U single point with density of states (52 atoms, 45 k-points, 275-point k-mesh for the density of states, spin-polarised): 3.6 min on 16 vCPUs (AMD EPYC)."]}}